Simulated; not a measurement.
{"formula": "SnP2S6", "space_group": "R3", "property": "a U for most anions' p and metals' d shells, and the gap", "method": {"name": "ACBN0, starting from the crystal as relaxed in r²SCAN+rVV10", "program": "Octopus 16.4; Quantum ESPRESSO 7.5", "run_in": "PBEsol+U by ACBN0", "as_run": ["Octopus calculated a U, less its J, for each shell below, from its own orbitals and occupations by ACBN0, self-consistently in PBEsol, without spin or spin–orbit coupling and with no atom moved."], "by_quantity": ["band gap: PBEsol with ACBN0's U's"], "in_general": "ACBN0 gives most anions' p shells and most metals' filled or filling d shells a U, from their Hartree–Fock energy, self-consistently in PBEsol without spin–orbit coupling. Its orbitals aren't orthogonalised, which can change gaps by 1 eV. A magnet starts from its ground state's order, and its orbitals' states aren't searched. On 67 crystals, four magnetic, our tests missed measured gaps by 0.5 eV on average, and by up to 2.4. Octopus calculates the U's and the bands, and Quantum ESPRESSO checks the gap with the same U's. Our own scripts read the gaps from them."}, "notes": ["Octopus calculated a U, less its J, for each shell below, from its own orbitals and occupations by ACBN0, self-consistently in PBEsol, without spin or spin–orbit coupling and with no atom moved.", "The band edges were sought on the k-mesh, and at the ground state's own edges and nearest valleys."], "structure": {"cell": {"a": 6.017, "c": 19.484}, "sites": [["Sn", "3a", 0, 0, 0], ["P", "3a", 0, 0, 0.2757], ["P", "3a", 0, 0, 0.3896], ["S", "9b", 0.0122, 0.3393, 0.0845], ["S", "9b", 0.0132, 0.676, 0.9148]], "relaxed_in": "r²SCAN+rVV10", "starting_structure": "a calculated one from the Materials Project"}, "values": {"band_gap_by_ACBN0_in_eV": 1.69, "mean_U_of_the_most_electronegative_anion's_p_shell_by_ACBN0_in_eV": 3.9}, "notes_on_the_results": {"notes": ["Hubbard U: Sn 4d 17.15, P1 3p 0.94, P2 3p 0.95, S1 3p 3.92 and S2 3p 3.92 eV. No other shell gets one. A state counts towards a U by its share on that shell, so the U is smaller, often by half, where the shell's band mixes with another.", "Band gap: those U's give 1.69 eV (Quantum ESPRESSO, which checks it, gives 1.71 eV). It is indirect, and the least direct one is 1.92 eV. In plain PBEsol, on the same structure, the gap is 1.17 eV."]}, "run_times": {"this_calculation": ["Octopus, PBEsol ACBN0 self-consistent DFT+U ground state with a second run without U (9 atoms, 32 k-points, 36×44×36 real-space grid): 8.8 min on 16 vCPUs (AMD EPYC)."]}}